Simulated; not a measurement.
{"formula": "Ni5GaAs", "space_group": "P4/mmm", "property": "relaxed structure and formation energy", "method": {"name": "r²SCAN", "program": "dft", "known_error": "On alloys and other crystals with few anions or none in our tests, it missed measured formation enthalpies by 0.05 eV per atom and volumes by 1.5% on average. Its competing phases and elements may have used any of our builds. Put on one zero, their energies agreed within 0.13 meV per atom in nine of ten, but about one magnetic run in fifty ended in another state."}, "notes": ["A learned potential took the relaxation's first steps, and DFT finished it. No distortion of lower symmetry was looked for, except any that an order of spins or orbitals brings, so the crystal may be unstable against one.", "The hull is built from a list of measured and predicted phases of these elements, in the same method. Most of those were relaxed by a learned potential and then loosely by DFT, which in a few left the potential's cell as it was.", "In our tests the cohesive energies of 22 transition metals missed by 0.4 eV per atom on average, and a compound carries its elements' errors in proportion.", "The states at the Fermi level are averaged over about 0.1 eV.", "A label such as Ni1 counts that element's sites, in the structure's order.", "Our list of phases has no other structure of this formula, so none was compared."], "structure": {"cell": {"a": 3.627, "c": 6.332}, "sites": [["Ni", "1a", 0, 0, 0], ["Ni", "4i", 0, 0.5, 0.2712], ["Ga", "1c", 0.5, 0.5, 0], ["As", "1b", 0, 0, 0.5]], "relaxed_in": "r²SCAN", "before_relaxation": {"source": "a calculated one, made by putting other elements into a structure from the Materials Project or the Crystallography Open Database and relaxing it with the learned potential PET-OMat", "space_group": "P4/mmm", "cell": {"a": 3.645, "c": 6.458}, "sites": [["Ni", "1a", 0, 0, 0], ["Ni", "4i", 0, 0.5, 0.272], ["Ga", "1c", 0.5, 0.5, 0], ["As", "1b", 0, 0, 0.5]]}}, "values": {"formation_energy_eV_per_atom": -0.284, "energy_above_hull_meV_per_atom": 0, "cohesive_energy_eV_per_atom": 4.42, "band_gap_eV": 0.0, "states_at_fermi_level_per_eV_per_atom": 0.15, "unenhanced_sommerfeld_coefficient_mJ_per_K2_per_mol_of_atoms": 0.35, "density_g_per_cm3": 8.73, "volume_Å3_per_atom": 11.9, "magnetic_order": "none", "dimensions_of_bonding": 3, "is_polar": false, "nearest_neighbours_Å": {"Ni–As": 2.32, "Ni–Ga": 2.5, "Ni–Ni": 2.5}, "neighbours": {"Ni1": "8 Ni at 2.50 Å and 4 Ga at 2.56 Å [cuboctahedron]", "Ni2": "2 As at 2.32 Å, 7 Ni (2 at 2.50, 4 at 2.56 and 1 at 2.90 Å) and 2 Ga at 2.50 Å", "Ga": "12 Ni (8 at 2.50 and 4 at 2.56 Å) [cuboctahedron]", "As": "8 Ni at 2.32 Å [AsNi₈ cube]"}, "shortest_distances_of_other_pairs_Å": {"Ga–Ga": 3.63}, "lowest_mixture_of_other_formulas": [{"formula": "Ni3Ga", "space_group": "Pm-3m", "share_of_atoms": 0.571, "formation_energy_eV_per_atom": -0.278, "structure_is_from": "the Materials Project"}, {"formula": "Ni12As5", "space_group": "I4/m", "share_of_atoms": 0.296, "formation_energy_eV_per_atom": -0.224, "structure_is_by_analogy": true}, {"formula": "Ni11As8", "space_group": "P4_12_12", "share_of_atoms": 0.132, "formation_energy_eV_per_atom": -0.309, "structure_is_from": "the Materials Project"}], "energy_above_that_mixture_meV_per_atom": -18}, "notes_on_the_results": {"notes": ["The formation energy is relative to ferromagnetic fcc Ni, α-Ga and black As (not its usual form).", "The relaxed crystal is itself among the listed phases, one built by analogy with a form of Pd₅GaAs.", "No lower state came from starting with parallel spins.", "Its electrons could fill whole bands, but these overlap the next by at least 0.98 eV."]}, "run_times": {"relaxation_and_ground_state": ["r²SCAN single point, 5 runs (7 atoms): from 7 s (384 k-points, light settings) to 13 s (1,000 k-points) on 4 vCPUs (AMD EPYC), summing to 48 s.", "r²SCAN relaxation (7 atoms, 400 k-points, 6 steps): 14 s on 4 vCPUs (AMD EPYC).", "r²SCAN single point with band energies (7 atoms, 512 k-points, bands at 233 k-points): 16 s on 4 vCPUs (AMD EPYC).", "Together these used 5.2 vCPU-minutes."]}}